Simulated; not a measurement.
{"formula": "CaRu2B2", "space_group": "I4/mmm", "property": "optical response and colour of a metal", "method": {"name": "r²SCAN", "program": "dft", "known_error": "In our tests on 21 metals, its reflectance near 633 nm missed the measured one by 4 percentage points in the median, but by 19 to 28 in copper, TiN and AuAl₂, and in an earlier test by 38 in VN."}, "notes": ["The spectrum is that of independent particles, without local fields or spin–orbit coupling. The free electrons' damping isn't calculated, but taken as 0.1 eV. The transitions between bands are smeared by 0.1 eV, and their lifetimes, which would smooth peaks and dips, are left out.", "A reflectance is a flat surface's at normal incidence, and the colour is that of its mirror reflection in daylight. They and ε are means over polarisations. The film is free-standing and has that mean ε, and the sunlight is AM1.5G. The sphere is far smaller than the wavelength, and a value for a range is a mean over photon energy.", "The lowest plasmon is taken as the first energy at which ε₁ rises through zero with an ε₂ under 2, or under 5 if that zero is sharp. The strongest peak of energy loss can lie far higher. Over 8 eV ε₁ often grazes zero, so the plasmon can be many eV wide, and another zero could have counted. Its energy hasn't been tested against measurement."], "structure": {"cell": {"a": 3.98, "c": 9.786}, "sites": [["Ca", "2a", 0, 0, 0], ["Ru", "4d", 0, 0.5, 0.25], ["B", "4e", 0, 0, 0.3126]], "relaxed_in": "r²SCAN", "starting_structure": "a calculated one, made by putting other elements into a structure from the Materials Project or the Crystallography Open Database and relaxing it with the learned potential PET-OMat"}, "values": {"unscreened_plasma_energy_of_free_electrons_eV": 2.67, "least_unscreened_plasma_energy_over_polarisations_eV": 1.4, "polarisation_of_plasmon_and_onset": "across c", "lowest_plasmon_eV": 14.56, "interband_onset_eV": null, "reflectance_percent": {"450 nm": 37, "550 nm": 37, "633 nm": 39, "650 nm": 40}, "permittivity_at_633_nm": {"ε1": 6.5, "ε2": 10}, "interband_ε2": {"0.5 eV": 28, "0.75 eV": 15, "1 eV": 9.9, "1.25 eV": 8.4, "1.5 eV": 7.6, "2 eV": 9.8, "3 eV": 9.1, "5 eV": 9.1}, "colour_CIELAB": {"L*": 67, "a*": 2, "b*": 2, "C*": 3}, "sunlight_absorbed_by_an_opaque_piece_percent": 61, "daylight_through_a_10_nm_film_percent": 41, "width_of_hyperbolic_range_eV": 0.0, "absorption_of_a_small_sphere_in_water_um2_per_um3": {"400 to 700 nm": 14, "700 to 1350 nm": 5.5}, "mean_interband_ε2_from_800_to_2500_nm": 12}, "ground_state": {"method": "r²SCAN", "program": "dft", "energy_above_hull_meV_per_atom": 0, "magnetic_order": "none"}, "notes_on_the_results": {"notes": ["The free electrons' plasma energy is 2.67 eV (3.1 across c and 1.4 along c). The plasmon is given for light polarised across c, where the crystal conducts best. That polarisation's ε₁ first rises through zero at 1.08 eV, but with an ε₂ of 14 that is too damped to count as a plasmon. The lowest zero that is sharp, or has little loss, is the plasmon at 14.56 eV.", "Up to 8 eV, the mean ε₂ of the transitions between bands has local peaks of 12 at 1.8 eV and 11 at 5.6 eV. For light polarised across c, the ε₂ of the transitions between bands is already over 1 at 0.3 eV, the lowest energy that is looked at, so no onset is given. A clear window, in which it stays under 1 just above the plasmon, is looked for only where the plasmon lies under 5 eV.", "At 633 nm, depending on the polarisation, it reflects 41% across c and 35% along c, a contrast of 6 points.", "The absorption of a small sphere of it in water has no strong, clear peak between 0.5 and 5 eV, but rises to 33 μm² per μm³ by 5 eV. The sphere's plasmon needs ε₁ near −3.5 and a small ε₂.", "From 5.68 eV to 8 eV, the highest that is looked at, ε₁ is negative for one polarisation and positive for another, and that is the widest of several such stretches. But to count as hyperbolic it has to be larger in size than ε₂ in both, and no such range is 0.05 eV wide. Within that stretch it comes nearest at 7.36 eV, where ε is −2.0 + 5.0i across c and 4.0 + 4.7i along c."]}, "run_times": {"this_property": ["r²SCAN single point with independent-particle optics (5 atoms, 864 k-points, 40 empty bands, k·p interpolation between the k-points): 3.3 min on 4 vCPUs (AMD EPYC)."]}}